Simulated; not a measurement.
{"formula": "Mg2HfZn9", "space_group": "R-3m", "property": "optical response and colour of a metal", "method": {"name": "r²SCAN", "program": "dft", "known_error": "In our tests on 21 metals, its reflectance near 633 nm missed the measured one by 4 percentage points in the median, but by 19 to 28 in copper, TiN and AuAl₂, and in an earlier test by 38 in VN."}, "notes": ["The spectrum is that of independent particles, without local fields or spin–orbit coupling. The free electrons' damping isn't calculated, but taken as 0.1 eV. The transitions between bands are smeared by 0.1 eV, and their lifetimes, which would smooth peaks and dips, are left out.", "A reflectance is a flat surface's at normal incidence, and the colour is that of its mirror reflection in daylight. They and ε are means over polarisations. The film is free-standing and has that mean ε, and the sunlight is AM1.5G. The sphere is far smaller than the wavelength, and a value for a range is a mean over photon energy. The dip is the lowest clear local minimum from 390 to 750 nm, and its place is only rough.", "The lowest plasmon is taken as the first energy at which ε₁ rises through zero with an ε₂ under 2, or under 5 if that zero is sharp. The strongest peak of energy loss can lie far higher. Over 8 eV ε₁ often grazes zero, so the plasmon can be many eV wide, and another zero could have counted. Its energy hasn't been tested against measurement."], "values": {"unscreened_plasma_energy_of_free_electrons_eV": 4.08, "least_unscreened_plasma_energy_over_polarisations_eV": 3.52, "polarisation_of_plasmon_and_onset": "across c", "lowest_plasmon_eV": 12.38, "interband_onset_eV": null, "reflectance_percent": {"450 nm": 62, "550 nm": 61, "633 nm": 58, "650 nm": 59}, "permittivity_at_633_nm": {"ε1": 0.24, "ε2": 26}, "dip_in_reflectance": {"wavelength_nm": 620, "reflectance_percent": 57}, "interband_ε2": {"0.5 eV": 118, "0.75 eV": 47, "1 eV": 31, "1.25 eV": 35, "1.5 eV": 38, "2 eV": 26, "3 eV": 25, "5 eV": 4.8}, "colour_CIELAB": {"L*": 82, "a*": -2, "b*": -2, "C*": 2}, "sunlight_absorbed_by_an_opaque_piece_percent": 36, "daylight_through_a_10_nm_film_percent": 14, "width_of_hyperbolic_range_eV": 0.0, "absorption_of_a_small_sphere_in_water_um2_per_um3": {"400 to 700 nm": 9.6, "700 to 1350 nm": 4.0}, "mean_interband_ε2_from_800_to_2500_nm": 46}, "structure": {"cell": {"a": 5.124, "c": 24.639}, "sites": [["Mg", "6c", 0, 0, 0.14], ["Hf", "3a", 0, 0, 0], ["Zn", "3b", 0, 0, 0.5], ["Zn", "6c", 0, 0, 0.3332], ["Zn", "18h", 0.1648, 0.8352, 0.2498]], "relaxed_in": "r²SCAN", "starting_structure": "a calculated one from the Alexandria database"}, "ground_state": {"method": "r²SCAN", "program": "dft", "energy_above_hull_meV_per_atom": 55, "magnetic_order": "none"}, "notes_on_the_results": {"notes": ["The free electrons' plasma energy is 4.08 eV (4.3 across c and 3.5 along c). The plasmon is given for light polarised across c, where the crystal conducts best. That polarisation's ε₁ first rises through zero at 1.13 eV, but with an ε₂ of 32 that is too damped to count as a plasmon. The lowest zero that is sharp, or has little loss, is the plasmon at 12.38 eV.", "For light polarised across c, the ε₂ of the transitions between bands is already over 1 at 0.3 eV, the lowest energy that is looked at, so no onset is given. A clear window, in which it stays under 1 just above the plasmon, is looked for only where the plasmon lies under 5 eV.", "The absorption of a small sphere of it in water has no strong, clear peak between 0.5 and 5 eV, but rises to 62 μm² per μm³ by 5 eV. The sphere's plasmon needs ε₁ near −3.5 and a small ε₂.", "From 0.3 eV, the lowest energy that is looked at, to 0.44 eV, ε₁ is negative for one polarisation and positive for another, and that is the widest of several such stretches. But to count as hyperbolic it has to be larger in size than ε₂ in both, and no such range is 0.05 eV wide. Within that stretch it comes nearest at 0.34 eV, where ε is −107 + 177i across c and 32 + 175i along c."]}, "run_times": {"this_property": ["r²SCAN single point with independent-particle optics (12 atoms, 392 k-points, 141 bands, k·p interpolation between the k-points): 1.7 min on 4 vCPUs (AMD EPYC)."]}}